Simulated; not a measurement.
{"formula": "Sc2In3PuTe6", "space_group": "C2/m", "property": "magnetic ordering temperature, exchange couplings and magnons", "method": {"name": "r²SCAN+rVV10 fit to collinear orders' energies, with a classical Monte Carlo", "program": "The DFT code and UppASD 6.0.2", "known_error": "Our tests had too few crystals with such spins to give its error."}, "notes": ["The couplings are from the energies of collinear orders, with the relaxed crystal held. 10 runs were made, in cells of up to 24 atoms. The k-meshes have 30 to 32 points.", "The Curie–Weiss temperature is much rougher than an ordering temperature, and can have the wrong sign where couplings compete.", "With the same couplings, quantum spins S would have mean-field and Curie–Weiss temperatures (S + 1)/S times as large as these classical ones.", "The remaining notes are on the crystal's structure and ground state.", "A partly filled 5f shell has several states in r²SCAN, and a calculation can end in one that is up to 0.1 eV per atom above the lowest, with another gap and another ranking of the magnetic orders.", "r²SCAN+rVV10 can choose the wrong magnetic order, or give one to a crystal that really has none."], "caution": "Some of these results are doubtful; see the notes after them.", "structure": {"cell": {"a": 7.481, "b": 12.866, "c": 8.244, "beta": 107.39}, "sites": [["Sc", "4g", 0, 0.1677, 0], ["In", "2c", 0, 0, 0.5], ["In", "4h", 0, 0.3385, 0.5], ["Pu", "2b", 0, 0.5, 0], ["Te", "4i", 0.2188, 0, 0.2121], ["Te", "8j", 0.2485, 0.325, 0.2185]], "relaxed_in": "r²SCAN+rVV10", "starting_structure": "a calculated one from the Alexandria database"}, "values": {"neel_temperature_K": null}, "ground_state": {"method": "r²SCAN+rVV10", "program": "dft", "energy_above_hull_meV_per_atom": 40, "magnetic_order": "antiferromagnetic"}, "notes_on_the_results": {"notes": ["The fit is too poor for any of the figures below to be given as a value. Such a misfit comes from couplings of more than two spins, from orbitals that are filled differently in different orders, or from longer couplings than could be fitted.", "They are fitted to E = −Σ J e·e over pairs of unit vectors, so a positive J favours parallel spins. There are 4 couplings, out to 9.3 Å, which take in those of longer bonds. Of the couplings, 2 are too small to tell from none, and taken as none. The fit misses the energies by 2.1 meV per spin, where those energies span 16 meV per spin. The spins are Pu 5.1 μB, by the orders' net moments. Spin–orbit coupling is left out, and the functional describes the f moments of Pu badly, so what follows may be far from the truth.", "The chief couplings in meV, each with the first atom's number of such neighbours and how their spins lie: Pu–Pu −1.64 (4 at 7.44 Å, opposed), −3.43 (2 at 9.33 Å, opposed).", "All of one atom's couplings add up to: Pu +13.4 meV. In such a sum each counts as positive where it favours this order. In the model, parallel spins lie 13 meV per spin above this order, with the structure held.", "In the model this order is stable against every small turn, so no spiral, canting or other order lies lower.", "In a classical Monte Carlo (UppASD) it orders at 36 K, against 52 K in mean field. The order's stiffness depends on distant couplings, which stand in for all longer ones, so the Monte Carlo's figure is rough. The Curie–Weiss temperature is −52 K for these classical spins.", "Magnons, by UppASD's linear spin-wave theory without anisotropy: their band is 5.3 meV wide, and long waves travel at 5.5 km/s in the fastest direction and 1.7 in the slowest. But the long waves depend too much on distant couplings for that to be given as a value.", "The remaining notes are on the crystal's structure and ground state.", "The ground state's moments on plutonium are the spins alone, without the orbital moments that spin–orbit coupling brings. The real moments on plutonium, and their order, may be quite different, or they may vanish.", "The ground state's band edges weren't searched for again with spin–orbit coupling, so its gap with that may be too wide.", "In r²SCAN+rVV10, a gap as narrow as this crystal's is often half the real one, or less."]}, "run_times": {"this_property": ["r²SCAN+rVV10 single point, 10 runs (24 atoms, spin-polarised): from 2.2 min (30 k-points) to 43 min (32 k-points) on 16 vCPUs (Intel Xeon), summing to 1.7 h.", "UppASD, classical Heisenberg Monte Carlo temperature scan with the model's ground state and spin waves (2 spins and 6 couplings per cell, supercells of some thousands of spins): 28 s on 16 vCPUs (AMD EPYC).", "Together these used 27 vCPU-hours."]}}